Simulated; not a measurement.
{"formula": "CaPtGa2", "space_group": "Cmcm", "property": "vacancy", "of": {"defect": "Pt vacancy", "charge": 0}, "method": {"name": "r²SCAN supercell, relaxed in a fixed cell", "program": "dft", "known_error": "In 25 pure metals the vacancy's energy was 0.3 eV from the measured one on average and up to 1.1 eV off; no alloy or metallic compound was checked, and of magnetic compounds only two oxides, whose O vacancies were 0.3 and 0.9 eV too high."}, "notes": ["It is in a supercell of 48 atoms that repeats every 10.3 Å.", "In the compound the chemical potential of Pt is at most its element's, and wherever it is lower, the vacancy costs less by as much.", "The values leave out spin–orbit coupling."], "values": {"formation_energy_with_its_atom_put_in_its_element_eV": 2.76, "the_same_with_no_atom_moved_eV": 2.88, "element_as": "fcc Pt (space group Fm-3m)", "change_of_net_moment_muB": 0.0}, "structure": {"cell": {"a": 4.259, "b": 10.263, "c": 6.984}, "sites": [["Ca", "4c", 0, 0.0712, 0.25], ["Pt", "4c", 0, 0.7889, 0.25], ["Ga", "8f", 0, 0.3547, 0.0553]], "relaxed_in": "r²SCAN", "starting_structure": "a calculated one from the Materials Cloud three-dimensional crystals database, as copied in the data set Massive Atomic Diversity"}, "ground_state": {"method": "r²SCAN", "program": "dft", "energy_above_hull_meV_per_atom": 0, "magnetic_order": "none"}, "notes_on_the_results": {"notes": ["Relaxing moves the nearest atoms: 6 Ga by under 0.01 Å on average; 3 Ca by 0.06 to 0.23 Å inwards.", "A learned potential (PET-OMat) gave DFT its first guess, and found no other low minimum by pushing the atoms around this vacancy."]}, "run_times": {"this_property": ["The learned potential PET-OMat, relaxations of a supercell with a vacancy (47 atoms, 1 defect position): 36 s on 16 vCPUs (AMD EPYC).", "r²SCAN relaxation in a fixed cell, 2 runs (3×3×3 k-mesh, 4 steps): 25 s (47 atoms) and 55 s (48 atoms) on 16 vCPUs.", "r²SCAN single point, 5 runs: from 48 s (47 atoms, 3×3×3 k-mesh, spin-polarised) to 2.1 min (47 atoms, 192 k-points) on 16 vCPUs (Intel Xeon), summing to 5.7 min.", "r²SCAN single point (8 atoms, 162 k-points): 25 s on 4 vCPUs (Intel Xeon).", "Together these used 2.1 vCPU-hours.", "Its runs, timed or not, include those on the perfect crystal, but not any shared ones behind its element's energy."]}}